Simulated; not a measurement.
{"formula": "Sr2MgPd4Ga3", "space_group": "P-4m2", "property": "electric field gradients and quadrupole couplings", "method": {"name": "r²SCAN", "program": "our DFT code", "known_error": "In our tests on 74 crystals, 83 quadrupole couplings of various elements lay typically 10% from the measured ones, and within 25% four times in five, though small ones can be far off."}, "notes": ["The gradients are for atoms at rest. Vzz is the tensor's principal value of largest size. A coupling is the size of eQVzz/h, for the isotope's tabulated quadrupole moment Q (Stone, IAEA, INDC(NDS)-0833, 2021). A site's number counts its element's sites in the structure's order."], "caution": "Some of these results are doubtful; see the notes after them.", "values": {"sites": {"Sr": {"Vzz_1e21_V_per_m2": 1.29, "asymmetry": 0.93, "isotope": "87Sr", "quadrupole_coupling_size_MHz": 9.49, "highest_NQR_line_MHz": 1.46}, "Mg": {"Vzz_1e21_V_per_m2": 0.79, "asymmetry": 0.0, "isotope": "25Mg", "quadrupole_coupling_size_MHz": 3.81, "highest_NQR_line_MHz": 1.14}, "Pd1": {"Vzz_1e21_V_per_m2": 7.33, "asymmetry": 0.0, "isotope": "105Pd", "quadrupole_coupling_size_MHz": 117, "highest_NQR_line_MHz": 35.1}, "Pd2": {"Vzz_1e21_V_per_m2": 7.31, "asymmetry": 0.0, "isotope": "105Pd", "quadrupole_coupling_size_MHz": 117, "highest_NQR_line_MHz": 35.0}, "Pd3": {"Vzz_1e21_V_per_m2": 6.49, "asymmetry": 0.43, "isotope": "105Pd", "quadrupole_coupling_size_MHz": 104, "highest_NQR_line_MHz": 30.0}, "Ga1": {"Vzz_1e21_V_per_m2": 0.08, "asymmetry": 0.0, "Vzz_axis": "along c", "isotope": "69Ga", "quadrupole_coupling_size_MHz": 0.345, "highest_NQR_line_MHz": 0.172}, "Ga2": {"Vzz_1e21_V_per_m2": -2.96, "asymmetry": 0.02, "Vzz_axis": "along c (towards a neighbouring Pd)", "isotope": "69Ga", "quadrupole_coupling_size_MHz": 12.2, "highest_NQR_line_MHz": 6.12}}}, "structure": {"cell": {"a": 4.421, "c": 10.415}, "sites": [["Sr", "2g", 0, 0.5, 0.2605], ["Mg", "1a", 0, 0, 0], ["Pd", "1c", 0.5, 0.5, 0.5], ["Pd", "1d", 0, 0, 0.5], ["Pd", "2g", 0, 0.5, 0.8622], ["Ga", "1b", 0.5, 0.5, 0], ["Ga", "2g", 0, 0.5, 0.6182]], "relaxed_in": "r²SCAN", "starting_structure": "a calculated one from the Alexandria database"}, "ground_state": {"method": "r²SCAN", "program": "our DFT code", "energy_above_hull_meV_per_atom": 14, "magnetic_order": "none"}, "notes_on_the_results": {"notes": ["At Ga1, a coarser mesh of k-points changes the gradient by 44%.", "By Löwdin's projections, Ga1's p orbital along the axis of Vzz holds 0.77 electrons, and the two across it 0.85 each on average; Ga2's p orbital along the axis of Vzz holds 0.80 electrons, and the two across it 0.73 each on average. These counts move charge from anions to cations, so they compare only between sites with like neighbours, and to about 0.03 electron. In our tests an imbalance of under 0.2 electron followed the gradient poorly.", "The gradient at Pd1, Pd2 and Pd3 is what is left of large parts that cancel. In our repeats of gradients over 0.3 × 10²¹ V/m² that passed our other checks, our DFT code's and VASP's sizes differed by over a quarter at 3 of 36 sites of Pd and 12 of 55 of Pt.", "At Sr, Mg, Pd1, Pd2 and Pd3, a coarser mesh of k-points may change the gradient by up to a quarter, or by 0.04 × 10²¹ V/m² where it is small.", "Where the asymmetry is near 1, Vzz's sign and axis say little."]}, "run_times": {"this_property": ["Our DFT code, r²SCAN single point with electric field gradients, 2 runs (10 atoms): 24 s (968 k-points) and 25 s (1,960 k-points) on 16 vCPUs (AMD EPYC).", "Our DFT code, r²SCAN single point (10 atoms, 432 k-points): 48 s on 4 vCPUs (AMD EPYC).", "Together these used 16 vCPU-minutes."]}}